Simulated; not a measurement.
{"material": "amorphous SiO₂/largely crystalline HfO₂ with an oxide layer of 75% Zr and 25% P", "family": "dipole layers between amorphous silica and largely crystalline hafnia", "design": {"dopant": "P", "codopant": "Zr", "share": 75}, "added_cations_1e14_per_cm2": {"P": 1.81, "Zr": 5.44}, "method": "Learned potentials made this structure. NEP89 quenched the two films, and PET-MAD relaxed them, and then, with every mass set to 25 u, melted the middle of the stack at 5000 K, held it at 3200 K for 4.5 ps, cooled it to 1400 K in 9 ps and then to 100 K, and relaxed it. r²SCAN at 500 eV (PAW, Γ point, dipole correction) then relaxed it for up to 12 steps, towards 0.12 eV/Å. Atoms tagged 0 stayed where the potentials put them, and those tagged 2 moved as one body. The undoped stacks' and crystalline oxides' values were calculated beforehand in the DFT code, with the same PAW files. A threshold shift is the vacuum step of a blank, which is the same stack with a layer of HfO₂, less this stack's. In trials with P alone, no chain of bonds joined the silica to the hafnia in 3 of 16 cells. The shift of such a cell is that of two separate faces with the oxide between them, and not of a bonded gate stack.", "check_against_measurements": "This method missed its check: for six elements, differences between mean shifts were 0.32 V off, where 0.25 was allowed and predicting no change gives 0.44. That supports a large change's direction, and not its size. The other quantities are unchecked. No measured shift was compared for P. No measured shift was compared for Zr.", "limits": "There is no silicon channel, gate metal or fixed charge, and the layer was put at the interface by hand. The potentials have no explicit long-range electrostatics. PET-MAD's energies favour large dipoles more than r²SCAN's do, so it probably exaggerates differences between layers. The slab's free faces can set its gap. The melt's height is fixed by an assumed volume for each oxide, which the added thickness mostly repeats.", "note": "This is one small glass. Its step scatters from glass to glass by 0.6 to 1.2 V, depending on the layer, so only the mean of many is a prediction. A state's shares are as the DFT code divides it among the atoms, and another division would give other shares.", "zero_of_the_shifts": "The blank only adds HfO₂ to HfO₂, which should shift nothing, yet its vacuum step lies 0.26 ± 0.05 V from that of the stack with no layer, for an unknown cause. So the zero of these shifts is unsure by about that much, and those from the blank were mostly more negative than the measured ones. This layer's mean shift is negative from the blank and positive from the stack with no layer, so the calculation doesn't show which way it moves a threshold.", "threshold_shift_of_all_cells_V": {"mean": -0.114, "standard_error": 0.075, "cells": 125, "mean_from_the_stack_with_no_layer": 0.138}, "r2SCAN": {"vacuum_step_hafnia_less_silica_eV": -1.035, "slab_gap_eV": 4.051, "highest_filled_state_shares": {"O": 0.95, "Si": 0.0, "Hf": 0.05, "Zr": 0.0, "P": 0.0}, "lowest_empty_state_shares": {"O": 0.33, "Si": 0.01, "Hf": 0.02, "Zr": 0.63, "P": 0.01}, "threshold_shift_V": -0.304, "largest_force_left_eV_per_angstrom": 0.335, "dopants": {"P": {"effective_coordination_number": 3.97, "oxygen_bond_angstrom": 1.542, "share_of_its_oxygens_on_Si": 0.0, "share_of_its_oxygens_on_Hf": 0.25}, "Zr": {"effective_coordination_number": 4.87, "oxygen_bond_angstrom": 2.048, "share_of_its_oxygens_on_Si": 0.27, "share_of_its_oxygens_on_Hf": 0.53}}, "Si_O_Si_bridges": 45, "oxygens_on_one_Si": 6, "O_O_bonds": 0}, "structure_from_the_learned_potentials": {"cell_angstrom": [10.5, 10.5, 30.0], "elements": "O Si O O O O Si O O O Si O O O Si O O Si O Si O Si O O O Si O Si Si O Si Si O O O O Si O O O O O Si O O O O O Si Si Si Si O O O O O O O O Si O O Si Si Si O O Si O Si O Hf O O O Hf Hf Hf O O O Hf Hf O O O Hf Hf O O Hf O O O O Hf O O Hf Hf Hf O O O O O O Hf O Hf O O O O O Hf O Hf Hf O Hf O Hf O O O O O O Hf O Hf O O O O O Hf Hf O O O O O O O Zr O O Zr O O O Zr Zr O Zr O O P P Zr O O O O O O", "tags": "1010111101100101101110101000101111011100001000010010101001000001011011002222222111221221121211111221122211222111212121212121212122112212121112111111111111111111111111111", "positions_angstrom": [[5.588, 1.444, 13.067], [9.276, 6.598, 9.048], [1.293, 10.321, 10.329], [2.996, 5.014, 5.331], [7.056, 2.415, 11.095], [7.518, 8.012, 12.501], [8.975, 4.196, 12.671], [9.15, 0.667, 10.831], [1.563, 6.036, 7.062], [8.576, 6.345, 10.473], [0.239, 0.629, 11.272], [9.256, 2.443, 7.615], [2.486, 1.594, 9.055], [5.6, 3.151, 15.279], [8.118, 1.306, 7.504], [6.488, 10.453, 11.044], [5.772, 6.133, 12.806], [5.619, 5.34, 8.602], [5.159, 9.326, 13.034], [2.813, 0.34, 10.052], [7.631, 3.473, 13.253], [3.418, 9.474, 7.585], [3.457, 5.789, 11.693], [8.483, 7.932, 8.529], [2.296, 3.109, 13.706], [4.455, 5.193, 6.034], [5.246, 6.572, 5.671], [1.819, 4.564, 6.398], [5.227, 0.078, 12.078], [4.248, 5.209, 7.691], [1.184, 4.158, 14.155], [0.448, 3.629, 10.551], [10.118, 3.595, 13.767], [9.421, 3.788, 11.17], [0.328, 7.123, 8.994], [8.922, 5.776, 12.903], [0.562, 8.621, 12.8], [1.167, 5.002, 11.069], [0.644, 3.569, 8.902], [4.739, 2.2, 7.748], [10.146, 8.079, 6.62], [4.772, 8.794, 7.009], [8.65, 7.087, 11.927], [6.522, 4.073, 8.083], [7.016, 1.912, 6.47], [3.622, 9.763, 9.187], [6.17, 6.789, 8.129], [3.802, 0.541, 11.361], [5.922, 2.996, 6.992], [5.887, 7.631, 6.756], [7.578, 1.013, 10.474], [8.675, 8.676, 7.104], [0.479, 10.274, 12.652], [8.685, 10.321, 7.153], [0.821, 2.179, 11.24], [0.257, 4.085, 6.295], [2.465, 3.141, 6.919], [9.923, 8.052, 11.823], [2.119, 8.528, 7.438], [7.323, 1.287, 8.919], [10.026, 3.853, 7.748], [3.101, 0.407, 6.852], [5.366, 3.873, 5.732], [4.966, 5.297, 11.734], [0.922, 7.451, 7.501], [6.36, 2.796, 12.477], [5.068, 3.752, 12.309], [9.201, 5.213, 8.149], [1.941, 6.087, 12.056], [5.488, 5.294, 10.201], [3.167, 1.871, 7.6], [7.318, 8.254, 6.266], [9.642, 2.44, 23.14], [8.287, 9.444, 24.6], [3.036, 5.94, 24.61], [8.286, 5.94, 24.602], [9.654, 5.939, 23.133], [6.985, 4.188, 24.239], [9.654, 9.441, 23.131], [9.96, 9.329, 17.352], [4.6, 9.393, 17.371], [3.668, 7.617, 18.965], [1.74, 7.69, 24.24], [6.991, 7.691, 24.231], [4.061, 5.91, 20.9], [8.228, 0.704, 22.65], [5.837, 2.442, 24.668], [3.252, 0.427, 17.09], [5.319, 6.028, 19.059], [2.978, 4.182, 22.659], [9.289, 5.794, 20.893], [1.732, 0.692, 24.247], [1.494, 5.846, 20.731], [4.16, 9.487, 20.99], [6.936, 2.356, 20.618], [9.393, 0.888, 19.016], [5.258, 9.285, 19.312], [0.584, 2.44, 24.669], [5.507, 4.188, 22.855], [5.443, 2.447, 19.284], [2.78, 4.19, 20.57], [4.402, 5.94, 23.137], [0.258, 4.188, 22.857], [5.846, 5.945, 24.66], [1.667, 9.522, 20.668], [9.44, 2.471, 20.991], [2.991, 7.692, 22.656], [5.506, 0.694, 22.855], [4.39, 2.442, 23.146], [1.602, 2.479, 20.597], [2.748, 0.754, 20.558], [4.255, 5.752, 17.24], [5.848, 9.439, 24.661], [1.368, 4.336, 18.729], [5.517, 7.692, 22.843], [9.292, 4.084, 18.913], [6.985, 0.693, 24.239], [6.219, 7.66, 19.666], [4.402, 9.442, 23.139], [0.133, 2.461, 19.109], [3.028, 2.443, 24.628], [2.496, 7.635, 20.584], [8.229, 4.181, 22.651], [8.084, 4.096, 20.58], [0.595, 5.944, 24.664], [9.414, 9.589, 20.894], [3.036, 9.443, 24.611], [4.162, 2.479, 21.018], [0.258, 0.695, 22.856], [2.977, 0.704, 22.661], [3.579, 7.67, 16.759], [3.105, 2.667, 16.445], [1.733, 4.187, 24.246], [8.278, 2.442, 24.619], [10.472, 2.342, 17.106], [0.269, 7.691, 22.847], [6.632, 0.166, 19.46], [8.242, 7.692, 22.646], [8.174, 0.697, 20.569], [2.648, 4.522, 17.173], [4.48, 7.536, 15.073], [0.594, 9.438, 24.663], [3.503, 0.475, 15.091], [2.126, 9.192, 16.721], [8.333, 4.918, 15.965], [1.848, 6.512, 16.736], [6.28, 4.584, 19.968], [6.076, 7.733, 13.907], [6.953, 6.175, 17.671], [4.067, 0.848, 19.033], [3.872, 2.241, 14.562], [7.734, 2.066, 15.969], [0.772, 7.696, 19.125], [1.806, 7.711, 12.157], [0.426, 8.032, 16.333], [10.446, 5.865, 19.302], [5.452, 1.365, 17.043], [0.119, 9.687, 19.197], [0.957, 4.272, 15.737], [0.366, 8.309, 14.366], [6.333, 2.488, 16.472], [8.0, 6.303, 16.605], [9.408, 3.264, 15.884], [6.509, 3.387, 17.704], [9.402, 6.67, 17.258], [3.902, 3.905, 18.887], [1.559, 0.722, 18.688], [7.578, 7.261, 15.479], [1.474, 5.603, 13.537]]}, "structure_after_r2SCAN": {"cell_angstrom": [10.5, 10.5, 30.0], "elements": "O Si O O O O Si O O O Si O O O Si O O Si O Si O Si O O O Si O Si Si O Si Si O O O O Si O O O O O Si O O O O O Si Si Si Si O O O O O O O O Si O O Si Si Si O O Si O Si O Hf O O O Hf Hf Hf O O O Hf Hf O O O Hf Hf O O Hf O O O O Hf O O Hf Hf Hf O O O O O O Hf O Hf O O O O O Hf O Hf Hf O Hf O Hf O O O O O O Hf O Hf O O O O O Hf Hf O O O O O O O Zr O O Zr O O O Zr Zr O Zr O O P P Zr O O O O O O", "tags": "1010111101100101101110101000101111011100001000010010101001000001011011002222222111221221121211111221122211222111212121212121212122112212121112111111111111111111111111111", "positions_angstrom": [[5.498, 1.446, 13.036], [9.276, 6.598, 9.048], [1.254, 10.33, 10.311], [2.996, 5.014, 5.331], [6.979, 2.384, 11.093], [7.354, 7.9, 12.518], [8.893, 4.192, 12.568], [9.1, 0.656, 10.829], [1.563, 6.036, 7.062], [8.516, 6.345, 10.44], [0.189, 0.624, 11.258], [9.256, 2.443, 7.615], [2.486, 1.594, 9.055], [5.404, 3.257, 15.135], [8.118, 1.306, 7.504], [6.44, 10.427, 11.039], [5.533, 6.11, 12.857], [5.619, 5.34, 8.602], [5.067, 9.347, 13.044], [2.782, 0.331, 10.044], [7.536, 3.517, 13.19], [3.418, 9.474, 7.585], [3.323, 5.799, 11.559], [8.483, 7.932, 8.529], [2.261, 3.1, 13.666], [4.455, 5.193, 6.034], [5.246, 6.572, 5.671], [1.819, 4.564, 6.398], [5.175, 0.076, 12.063], [4.248, 5.209, 7.691], [1.102, 4.101, 14.089], [0.367, 3.618, 10.536], [10.049, 3.557, 13.618], [9.306, 3.76, 11.063], [0.328, 7.123, 8.994], [8.902, 5.768, 12.844], [0.401, 8.621, 12.785], [1.011, 5.004, 11.095], [0.644, 3.569, 8.902], [4.739, 2.2, 7.748], [10.146, 8.079, 6.62], [4.772, 8.794, 7.009], [8.545, 7.082, 11.9], [6.522, 4.073, 8.083], [7.016, 1.912, 6.47], [3.622, 9.763, 9.187], [6.17, 6.789, 8.129], [3.746, 0.534, 11.359], [5.922, 2.996, 6.992], [5.887, 7.631, 6.756], [7.529, 1.0, 10.478], [8.675, 8.676, 7.104], [0.404, 10.273, 12.638], [8.685, 10.321, 7.153], [0.75, 2.179, 11.232], [0.257, 4.085, 6.295], [2.465, 3.141, 6.919], [9.748, 8.136, 11.774], [2.119, 8.528, 7.438], [7.323, 1.287, 8.919], [10.026, 3.853, 7.748], [3.101, 0.407, 6.852], [5.366, 3.873, 5.732], [4.831, 5.302, 11.69], [0.922, 7.451, 7.501], [6.245, 2.813, 12.447], [4.967, 3.744, 12.171], [9.201, 5.213, 8.149], [1.833, 6.08, 12.048], [5.459, 5.354, 10.193], [3.167, 1.871, 7.6], [7.318, 8.254, 6.266], [9.285, 2.436, 23.073], [7.93, 9.44, 24.534], [2.68, 5.936, 24.543], [7.93, 5.935, 24.535], [9.298, 5.934, 23.066], [6.628, 4.183, 24.172], [9.298, 9.437, 23.065], [9.555, 9.223, 17.322], [4.177, 9.411, 17.296], [3.337, 7.608, 18.892], [1.383, 7.685, 24.173], [6.635, 7.686, 24.165], [3.765, 5.9, 20.832], [7.872, 0.7, 22.583], [5.48, 2.438, 24.601], [2.777, 0.388, 16.996], [4.982, 6.007, 18.981], [2.622, 4.178, 22.592], [8.963, 5.782, 20.825], [1.375, 0.688, 24.18], [1.179, 5.834, 20.667], [3.831, 9.505, 20.875], [6.612, 2.372, 20.74], [9.037, 0.871, 18.939], [4.902, 9.32, 19.177], [0.228, 2.436, 24.603], [5.151, 4.183, 22.788], [5.145, 2.463, 19.392], [2.423, 4.19, 20.508], [4.046, 5.936, 23.071], [-0.098, 4.183, 22.79], [5.49, 5.941, 24.593], [1.319, 9.522, 20.601], [9.11, 2.455, 20.913], [2.634, 7.688, 22.589], [5.15, 0.69, 22.789], [4.033, 2.437, 23.08], [1.269, 2.454, 20.5], [2.426, 0.741, 20.45], [3.952, 5.751, 17.18], [5.491, 9.434, 24.595], [1.049, 4.3, 18.652], [5.16, 7.687, 22.777], [8.97, 4.054, 18.871], [6.628, 0.689, 24.172], [5.916, 7.695, 19.402], [4.045, 9.438, 23.073], [-0.209, 2.439, 19.026], [2.671, 2.439, 24.561], [2.16, 7.638, 20.508], [7.872, 4.177, 22.584], [7.778, 4.087, 20.528], [0.238, 5.939, 24.597], [9.031, 9.581, 20.817], [2.679, 9.439, 24.545], [3.793, 2.444, 20.981], [-0.098, 0.69, 22.79], [2.62, 0.7, 22.594], [3.229, 7.64, 16.693], [2.916, 2.596, 16.469], [1.377, 4.183, 24.179], [7.922, 2.438, 24.552], [10.154, 2.305, 17.019], [-0.088, 7.686, 22.78], [6.204, 0.289, 19.432], [7.885, 7.688, 22.579], [7.83, 0.714, 20.508], [2.383, 4.454, 17.124], [4.274, 7.567, 15.071], [0.238, 9.433, 24.596], [2.788, 0.427, 15.015], [1.708, 9.106, 16.707], [8.157, 4.784, 15.908], [1.522, 6.45, 16.669], [5.981, 4.488, 19.784], [5.898, 7.704, 13.934], [6.66, 5.892, 17.597], [3.74, 0.936, 18.862], [3.714, 2.041, 14.573], [7.512, 1.969, 15.71], [0.463, 7.671, 19.076], [1.635, 7.694, 12.164], [0.073, 7.95, 16.294], [10.128, 5.832, 19.226], [5.138, 1.012, 15.987], [-0.254, 9.648, 19.136], [0.791, 4.149, 15.658], [0.1, 8.271, 14.327], [6.046, 2.247, 16.125], [7.743, 6.126, 16.592], [9.189, 3.129, 15.667], [6.05, 2.756, 17.574], [9.1, 6.549, 17.301], [3.592, 3.938, 18.87], [1.199, 0.678, 18.603], [7.372, 7.136, 15.498], [1.435, 5.57, 13.54]]}, "run_times": ["melt and quench of 2 cells with the learned potential PET-MAD, 64 runs (169 atoms): 2,249 to 5,240 s each on 4 vCPUs (AMD EPYC, Intel Xeon).", "r²SCAN relaxation, 126 runs (169 atoms): 118 to 813 s each on 16 vCPUs (AMD EPYC, Intel Xeon).", "HSE06 single point, 3 runs (169 atoms): 500 to 731 s each on 16 vCPUs (AMD EPYC)."]}